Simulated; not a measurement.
{"formula": "Sr4AsBr5", "space_group": "C2/m", "property": "effective masses", "method": {"name": "r²SCAN+rVV10 without spin–orbit coupling or phonons, as the bare bands' conductivity masses, averaged over each edge's carriers at 300 K", "program": "The DFT code and BoltzTraP2 26.3.1", "known_error": "In our tests against HSE06 with spin–orbit coupling, r²SCAN's mean masses were 8% off for the electrons of 12 semiconductors and 13% off for the holes of nine, which were mostly too light."}, "notes": ["A carrier's mass is the harmonic mean over directions.", "The distance to the next band is the least at one k-point, among the states within 0.1 eV of the edge.", "Coordinates of k are in the reciprocal axes of the conventional cell.", "The remaining notes are on the crystal's structure and ground state.", "The gap of a halide in r²SCAN+rVV10 is typically 25 to 35% too narrow, by our tests."], "structure": {"cell": {"a": 19.257, "b": 4.507, "c": 8.607, "beta": 108.7}, "sites": [["Sr", "4i", 0.168, 0, 0.1256], ["Sr", "4i", 0.497, 0, 0.7568], ["As", "2a", 0, 0, 0], ["Br", "2c", 0, 0, 0.5], ["Br", "4i", 0.3318, 0, 0.1305], ["Br", "4i", 0.3285, 0, 0.6358]], "relaxed_in": "r²SCAN+rVV10", "starting_structure": "a calculated one from the Alexandria database"}, "values": {"electron_mass_mₑ": 0.51, "electron_masses_by_direction_mₑ": {"along b": 0.3, "along c": 0.41, "normal to the bc plane": 11}, "electron_density_of_states_mass_mₑ": 0.89, "effective_density_of_conduction_states_at_300_K_per_cm3": 2.1e+19, "conduction_bottom_at": "zone-boundary point k = (1, 0, 0)", "distance_to_the_next_conduction_band_eV": 0.36, "hole_mass_mₑ": 1.1, "hole_masses_by_direction_mₑ": {"along b": 0.4, "along c": 3.7, "normal to the bc plane": 48}, "hole_density_of_states_mass_mₑ": 2.2, "effective_density_of_valence_states_at_300_K_per_cm3": 8.1e+19, "valence_top_at": "Γ", "distance_to_the_next_valence_band_eV": 0.35}, "ground_state": {"method": "r²SCAN+rVV10", "program": "dft", "energy_above_hull_meV_per_atom": 20, "magnetic_order": "none"}, "run_times": {"this_property": ["r²SCAN+rVV10 single point with band energies, 6 runs (10 atoms, 36 k-points): from 8 s (bands at 50 k-points) to 11 s (bands at 320 k-points) on 16 vCPUs (AMD EPYC), summing to 53 s.", "BoltzTraP2, band interpolation and Boltzmann transport (10 atoms, 4 bands, 708 irreducible k-points): 26 s on 4 vCPUs (AMD EPYC).", "Together these used 16 vCPU-minutes."]}}